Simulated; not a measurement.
{"formula": "CaSc2MoO6", "space_group": "P1", "property": "lattice thermal conductivity", "of": {"temperature_K": 600}, "method": {"name": "the phonons' Boltzmann equation with three-phonon, four-phonon and isotope scattering but none by spins, and wave-like tunnelling between branches, on forces from r²SCAN+U", "program": "The DFT code, phono3py 4.13 and FourPhonon 1.3, with our own scripts for the force constants", "known_error": "Our test against measurement left out runs that failed such a check."}, "notes": ["The crystal is taken as perfectly ordered, and any mixing of its elements on one kind of site, as in a solid solution, would usually lower the conductivity, and greatly if their masses differ widely.", "The forces are those of the antiferromagnetic state that was calculated, at 0 K. Heat that the spins carry is left out, and so is their scattering of phonons. That scattering would lower the lattice's part, above all where the spins are disordered. In our test at 300 K, MnF₂, MnO and MnTe, and NiO and Fe₂O₃ with a U, came out at 0.7 to 1.4 times their measured conductivities, but Cr₂O₃ at 3.4 times.", "An element's sites are numbered in the order in which the structure lists them.", "Wavevectors q are in the reciprocal axes of the conventional cell.", "The remaining notes are on the crystal's structure and ground state.", "The gap in r²SCAN+U may be too narrow, but a U on Mo or W can also open a gap in a crystal that is really a metal.", "r²SCAN+U can choose the wrong magnetic order, or give one to a crystal that really has none."], "caution": "Some of these results are doubtful; see the notes after them.", "structure": {"cell": {"a": 5.402, "b": 5.411, "c": 5.706, "alpha": 90.46, "beta": 117.46, "gamma": 119.41}, "sites": [["Ca", "1a", 0, 0, 0], ["Sc", "1a", 0.5546, 0.2761, 0.827], ["Sc", "1a", 0.5669, 0.7886, 0.3512], ["Mo", "1a", 0.9635, 0.4772, 0.444], ["O", "1a", 0.0735, 0.4322, 0.1578], ["O", "1a", 0.0816, 0.2066, 0.6329], ["O", "1a", 0.4554, 0.8895, 0.6401], ["O", "1a", 0.5085, 0.0829, 0.1515], ["O", "1a", 0.7372, 0.6491, 0.1602], ["O", "1a", 0.7655, 0.5666, 0.6336]], "relaxed_in": "r²SCAN+U (U = 2.7 eV on Mo)", "starting_structure": "a calculated one from the Alexandria database"}, "values": {"conductivity_W_per_m_K": null}, "ground_state": {"method": "r²SCAN+U", "program": "dft", "energy_above_hull_meV_per_atom": 74, "magnetic_order": "antiferromagnetic"}, "notes_on_the_results": {"notes": ["Those differ slightly, which adds to the error of any difference between the runs, and can by itself fail a check.", "The conductivity isn't settled, since the fitted force constants miss the cubic forces by 27.2%, where the limit is 25%. That is a failure of the fit, which in a magnet or a metal can come of the electrons changing their state as the atoms move.", "The solution itself came to 4.45 W/(m K), as a mean over directions. That and the figures below may be far off, and count as no values. The force constants were fitted to the forces in 142 randomly displaced supercells, with Born charges found by perturbation theory with PBEsol+U, on the crystal as relaxed in that, with a U of 4.38 eV on Mo.", "By direction, the solution came to 4.88 W/(m K) along a, 4.63 along b and 4.41 along c, and its principal values are 3.85, 4.61 and 4.90. The lowest lies 24° from the normal to a and b.", "The heat capacity is 3.15 MJ/(m³ K). In displacements as large as classical thermal motion's, the cubic forces are 23% of the harmonic ones. The strongest bonds set that figure, which says little of a loosely held atom. Over all the modes, most of which carry little heat, the phonons' widths are on average 4.0% of their frequencies. Four-phonon collisions make 6% of the scattering of those that carry the heat.", "Half of the heat is carried by phonons below 72 cm⁻¹, and nine tenths below 193, in a spectrum that reaches 704. Half is carried by free paths of over 26 nm, in modes that hold 0.51% of the heat capacity. Half is carried by phonons that are faster than 3.9 km/s, and half by those that live longer than 5.1 ps. These medians follow whichever modes still carry the heat, so more scattering can raise them.", "By frequency, in steps of 50 cm⁻¹ from zero, the shares of the heat are 23, 46, 16, 6, 3 and 2%, with 4% above 300. By branch, counted from the lowest at each wavevector, the first 6 carry 27, 31, 27, 2, 2 and 2%, and the other 24 together 9%.", "These are the 8 modes with the largest shares of the heat on this mesh of 1,089 wavevectors, each with its number of equivalent wavevectors, its frequency, speed and lifetime, and their joint share: branch 3 at q = (1/11, −1/11, 0), ×2, 57 cm⁻¹, 8.2 km/s, 18 ps, 3.4%; branch 3 at q = (0, 0, 1/9), ×2, 54 cm⁻¹, 6.8 km/s, 19 ps, 2.7%; branch 3 at q = (0, 1/11, 0), ×2, 53 cm⁻¹, 7.5 km/s, 16 ps, 2.5%; branch 3 at q = (1/11, 0, −1/9), ×2, 58 cm⁻¹, 7.7 km/s, 13 ps, 2.5%; branch 2 at q = (1/11, 0, 0), ×2, 31 cm⁻¹, 4.1 km/s, 39 ps, 1.8%; branch 1 at q = (−1/11, 1/11, 1/9), ×2, 31 cm⁻¹, 4.4 km/s, 30 ps, 1.6%; branch 1 at q = (1/11, 0, 0), ×2, 28 cm⁻¹, 3.9 km/s, 34 ps, 1.4%; branch 2 at q = (−1/11, 1/11, 1/9), ×2, 37 cm⁻¹, 4.2 km/s, 29 ps, 1.4%. The modes nearest Γ also stand for the longer waves that the mesh misses, so their shares, and those of the lowest frequencies, depend on the mesh.", "It would be 6% higher without four-phonon scattering, the same with one isotope of each element, and the same by relaxation times, which treat every collision as resisting the flow. Tunnelling between modes gives 14% of it, or 0.64 W/(m K), which is left out of the shares of the heat above. Our own correction for the longest sound waves, which phono3py's mesh samples poorly, gives 13% of the conductivity. In grains of 100 nm, whose walls scatter every phonon, it is 3.37 W/(m K), or 76% as much. That includes 0.64 W/(m K) of tunnelling, which was calculated again with the walls' scattering added to the modes' widths. Of the heat in those grains, tunnelling aside, half is carried below 89 cm⁻¹ and nine tenths below 232, and the lowest three branches carry 78%. With tunnelling, the conductivity within such a grain is 3.64 W/(m K) along a, 3.53 along b and 3.32 along c. Tunnelling isn't calculated again for the mean values without four-phonon scattering and with one isotope of each element, but is held at 0.64 W/(m K).", "By the fitted force constants, the lowest optical mode at Γ is 173 cm⁻¹, with 46% of its kinetic energy on Ca, 24% on Sc (20% on Sc2) and 20% on Mo; and the lowest mode of the waves that double the cell, at q = (1/2, 1/2, 0), is 88 cm⁻¹, with 33% of its kinetic energy on O (11% on O4), 31% on Mo, 22% on Sc (13% on Sc1) and 14% on Ca. A mode can be low because its atoms are heavy, so these shares needn't show which atom is held most loosely.", "A separate calculation of its harmonic spectrum, by frozen waves, found no imaginary mode at its own wavevectors."]}, "run_times": {"this_property": ["Drawing of randomly displaced supercells: 2 s on 4 vCPUs (AMD EPYC).", "r²SCAN+U single point, 145 runs (spin-polarised): from 31 s (60 atoms, 6 k-points) to 8.6 min (100 atoms, 18 k-points) on 16 vCPUs, summing to 4.4 h.", "r²SCAN+U single point (60 atoms, 12 k-points, spin-polarised): 36 min on 16 vCPUs (Intel Xeon).", "PBEsol+U single point, 4 runs (20 atoms, spin-polarised): from 29 s (24 k-points, light settings) to 58 s (36 k-points) on 4 vCPUs (Intel Xeon), summing to 2.7 min.", "PBEsol+U single point (20 atoms, 168 k-points, spin-polarised): 56 s on 16 vCPUs (Intel Xeon).", "PBEsol+U search for the lowest filling of the orbitals, 2 runs (20 atoms, 12 k-points, spin-polarised, light settings): 21 to 98 s each on 4 vCPUs (Intel Xeon).", "PBEsol+U relaxation (20 atoms, 36 k-points, spin-polarised, 9 steps): 44 s on 16 vCPUs (Intel Xeon).", "PBEsol+U single point with band energies, 2 runs (20 atoms, 168 k-points, spin-polarised): 29 s (bands at 15 k-points) and 99 s (bands at 145 k-points) on 16 vCPUs (Intel Xeon).", "PBEsol+U DFPT permittivity and Born charges with their ground state (20 atoms, 64 k-points, further k-points of its own for the field's response, spin-polarised): 79 s on 16 vCPUs (Intel Xeon).", "phono3py and FourPhonon, phonon Boltzmann transport with three-phonon scattering and randomly sampled four-phonon processes, after a fit of force constants to given forces (10 atoms, 1,089 three-phonon q-points): 17 min on 16 vCPUs (AMD EPYC).", "Together these used 86 vCPU-hours."]}}